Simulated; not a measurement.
{"formula": "Y2Ni2O7", "space_group": "Fd-3m", "property": "spin–orbit splittings at the band edges", "method": {"name": "r²SCAN with spin–orbit coupling", "program": "dft", "known_error": "In our tests on 11 semiconductors with no atom heavier than tellurium, r²SCAN's split-off energies were typically 5% under the measured ones (in Carrier and Wei, arXiv:cond-mat/0403409), while its gaps are usually too narrow, and its spin splittings have had only one test against measurement (Sakano et al., arXiv:1205.3005)."}, "notes": ["The bands, and so the gap, were made self-consistent with spin–orbit coupling, with no atom moved.", "The crystal has an inversion, which with time reversal keeps every level twofold, so no band's spins are split.", "The remaining notes are on the crystal's structure and ground state.", "In a compound of low-spin Fe, Co or Ni without moments, the gap in r²SCAN+U can be too wide as well as too narrow."], "values": {"r²SCAN_gap_without_the_coupling_eV": 0.81, "r²SCAN_gap_with_the_coupling_eV": 0.81, "valence_top_at": "X", "conduction_bottom_at": "Γ", "valence_spin_splitting_meV": 0, "valence_spin_splitting_coefficient_α_eV_Å": 0, "conduction_spin_splitting_meV": 0, "conduction_spin_splitting_coefficient_α_eV_Å": 0}, "structure": {"origin_choice": 2, "cell": {"a": 9.81}, "sites": [["Y", "16c", 0, 0, 0], ["Ni", "16d", 0.5, 0.5, 0.5], ["O", "8a", 0.125, 0.125, 0.125], ["O", "48f", 0.4216, 0.125, 0.125]], "relaxed_in": "r²SCAN+U (U = 2.4 eV on Ni)", "starting_structure": "a calculated one from the Alexandria database"}, "ground_state": {"method": "r²SCAN+U", "program": "dft", "energy_above_hull_meV_per_atom": 66, "magnetic_order": "none"}, "notes_on_the_results": {"notes": ["Without the coupling, neither edge is a threefold level that lies clear of the other bands, so no split-off energy is given."]}, "run_times": {"this_property": ["r²SCAN single point, 2 runs (22 atoms): 11 s (6×6×6 k-mesh) and 16 s (4×4×4 k-mesh) on 4 vCPUs (AMD EPYC).", "r²SCAN single point with band energies, 2 runs (22 atoms, 5×5×5 k-mesh): 11 s (bands at 5 k-points) and 17 s (bands at 29 k-points) on 4 vCPUs (AMD EPYC).", "r²SCAN+SOC single point with band energies (22 atoms, 4×4×4 k-mesh, with a search for the band edges): 63 s on 16 vCPUs (AMD EPYC).", "Together these used 20 vCPU-minutes."]}}